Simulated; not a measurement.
{"formula": "CaAlF5", "space_group": "C2/c", "property": "Bader charges", "method": {"name": "r²SCAN, with Bader's analysis of the density", "program": "our DFT code", "known_error": "In our tests on over 100 crystals, our DFT code's and VASP's mean charges of an element differed by 0.01 e in the median, and by about 0.3 e at most, in perchlorates, where our DFT code's match a calculation with all the electrons."}, "notes": ["A Bader charge is not an oxidation state: in a salt it's usually smaller, and in an alloy it also counts how the atoms share the space.", "Our own script averages the atoms' charges, and gives any maximum of the density on a bond between two like atoms of a non-metal or metalloid to those atoms.", "The remaining notes are on the crystal's structure and ground state.", "The gap of a halide in r²SCAN is typically 25 to 35% too narrow, by our tests."], "structure": {"cell": {"a": 8.721, "b": 6.31, "c": 7.324, "beta": 114.95}, "sites": [["Ca", "4e", 0, 0.4552, 0.25], ["Al", "4a", 0, 0, 0], ["F", "4e", 0, 0.0601, 0.25], ["F", "8f", 0.0125, 0.2836, 0.9725], ["F", "8f", 0.2219, 0.019, 0.6139]], "relaxed_in": "r²SCAN", "starting_structure": "a measured one from the Crystallography Open Database"}, "values": {"mean_charges_e": {"Ca": 1.71, "Al": 2.64, "F": -0.87}, "mean_basin_volumes_Å3": {"Ca": 11.5, "Al": 3.0, "F": 15.3}}, "ground_state": {"method": "r²SCAN", "program": "our DFT code", "energy_above_hull_meV_per_atom": 5, "magnetic_order": "none"}, "run_times": {"this_property": ["Our DFT code, r²SCAN single point with Bader charges (14 atoms, 245 k-points): 7 s on 16 vCPUs (AMD EPYC)."]}}